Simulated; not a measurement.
{"formula": "YAgSn2Se4", "space_group": "P2/m", "property": "infrared spectrum", "method": {"name": "r²SCAN+rVV10, from the harmonic vibrations at Γ and the Born charges, with the response to a field in r²SCAN", "program": "dft", "known_error": "In our tests of r²SCAN on 200 measured infrared and Raman lines of 41 crystals, half of the frequencies were within 1.6% and nine in ten within 7%, soft ones worst, but no intensity was compared with a measurement."}, "notes": ["By symmetry, the optical modes are 4Ag + 2Bg, seen in Raman spectra alone; and 5Au + 10Bu, seen in infrared spectra alone.", "Only a few kinds of bond are examined in naming a mode's motion, so it may also stretch others.", "The lines are at their harmonic, transverse frequencies, and a negative one is imaginary. Stability away from Γ wasn't calculated. Intensities are areas, averaged over directions and for a mole of the formula as it's written. A relative one has the largest as 100, and is null where symmetry forbids the line. Brackets give the direction of the field that is absorbed. Only the main shares of the kinetic energy are given.", "The values leave out spin–orbit coupling.", "The remaining notes are on the crystal's structure and ground state.", "r²SCAN+rVV10 puts Cu's and Ag's filled d levels too high, so such a compound's gap is typically 0.6 to 1.1 eV too narrow, and can close."], "caution": "Some of these results are doubtful; see the notes after them.", "structure": {"cell": {"a": 7.089, "b": 4.146, "c": 7.337, "beta": 109.34}, "sites": [["Ag", "1a", 0, 0, 0], ["Y", "1e", 0.5, 0.5, 0], ["Sn", "1f", 0, 0.5, 0.5], ["Sn", "1g", 0.5, 0, 0.5], ["Se", "2m", 0.259, 0, 0.7625], ["Se", "2n", 0.2474, 0.5, 0.2353]], "relaxed_in": "r²SCAN+rVV10", "starting_structure": "a calculated one from the Alexandria database"}, "values": {"infrared_active_lines": 15, "strongest_line_cm-1": 119, "its_intensity_km_per_mol": 644, "total_intensity_km_per_mol": 3731, "highest_polar_longitudinal_frequency_cm-1": 201, "lines": [{"frequency_cm-1": -12, "symmetry": "Bu (⊥ b)", "relative_intensity": 31, "raman_active": false, "kinetic_energy": "Sn 61%, Se 19%"}, {"frequency_cm-1": 32, "symmetry": "Au (∥ b)", "relative_intensity": 5, "raman_active": false, "kinetic_energy": "Ag 53%, Se 24%"}, {"frequency_cm-1": 34, "symmetry": "Bu (⊥ b)", "relative_intensity": 34, "raman_active": false, "kinetic_energy": "Ag 47%, Sn 33%, Se 16%"}, {"frequency_cm-1": 43, "symmetry": "Bu (⊥ b)", "relative_intensity": 8, "raman_active": false, "kinetic_energy": "Ag 71%", "motion": "stretches Ag–Se"}, {"frequency_cm-1": 59, "symmetry": "Au (∥ b)", "relative_intensity": 51, "raman_active": false, "kinetic_energy": "Sn 76%, Se 18%"}, {"frequency_cm-1": 63, "symmetry": "Au (∥ b)", "relative_intensity": 19, "raman_active": false, "kinetic_energy": "Sn 80%"}, {"frequency_cm-1": 72, "symmetry": "Bu (⊥ b)", "relative_intensity": 15, "raman_active": false, "kinetic_energy": "Se 44%, Ag 28%, Sn 23%", "motion": "stretches Ag–Se"}, {"frequency_cm-1": 76, "symmetry": "Bu (⊥ b)", "relative_intensity": 55, "raman_active": false, "kinetic_energy": "Sn 63%, Se 26%"}, {"frequency_cm-1": 83, "symmetry": "Au (∥ b)", "relative_intensity": 28, "raman_active": false, "kinetic_energy": "Se 73%, Ag 18%", "motion": "stretches Ag–Se"}, {"frequency_cm-1": 94, "symmetry": "Bu (⊥ b)", "relative_intensity": 63, "raman_active": false, "kinetic_energy": "Se 64%, Sn 20%"}, {"frequency_cm-1": 102, "symmetry": "Bg", "relative_intensity": null, "raman_active": true, "kinetic_energy": "Se 100%", "motion": "stretches Ag–Se"}, {"frequency_cm-1": 106, "symmetry": "Ag", "relative_intensity": null, "raman_active": true, "kinetic_energy": "Se 100%", "motion": "stretches Ag–Se"}, {"frequency_cm-1": 119, "symmetry": "Bu (⊥ b)", "relative_intensity": 100, "raman_active": false, "kinetic_energy": "Se 57%, Sn 32%", "motion": "stretches Y–Se"}, {"frequency_cm-1": 127, "symmetry": "Bu (⊥ b)", "relative_intensity": 26, "raman_active": false, "kinetic_energy": "Se 57%, Sn 31%", "motion": "stretches Y–Se"}, {"frequency_cm-1": 134, "symmetry": "Ag", "relative_intensity": null, "raman_active": true, "kinetic_energy": "Se 100%", "motion": "stretches Ag–Se"}, {"frequency_cm-1": 136, "symmetry": "Ag", "relative_intensity": null, "raman_active": true, "kinetic_energy": "Se 100%", "motion": "stretches Y–Se"}, {"frequency_cm-1": 138, "symmetry": "Bg", "relative_intensity": null, "raman_active": true, "kinetic_energy": "Se 100%", "motion": "stretches Y–Se"}, {"frequency_cm-1": 143, "symmetry": "Au (∥ b)", "relative_intensity": 87, "raman_active": false, "kinetic_energy": "Y 60%, Se 40%", "motion": "stretches Y–Se"}, {"frequency_cm-1": 155, "symmetry": "Bu (⊥ b)", "relative_intensity": 38, "raman_active": false, "kinetic_energy": "Y 48%, Sn 37%", "motion": "stretches Y–Se"}, {"frequency_cm-1": 173, "symmetry": "Ag", "relative_intensity": null, "raman_active": true, "kinetic_energy": "Se 100%", "motion": "stretches Y–Se"}, {"frequency_cm-1": 180, "symmetry": "Bu (⊥ b)", "relative_intensity": 17, "raman_active": false, "kinetic_energy": "Y 68%, Sn 25%", "motion": "stretches Y–Se"}]}, "ground_state": {"method": "r²SCAN+rVV10", "program": "dft", "energy_above_hull_meV_per_atom": 87, "magnetic_order": "none"}, "notes_on_the_results": {"notes": ["The second strongest line, at 143 cm⁻¹, is 87% as strong as the strongest, so a small error could make them change places.", "The Born charges, as means over directions and each element's atoms, are 2.11 for Ag, 4.25 for Y, 4.18 for Sn and −3.68 for Se. A line's dipole needn't follow from the mean Born charges, since their principal values run from 1.73 to 2.60 for Ag, from 3.40 to 5.28 for Y, from 3.40 to 5.26 for Sn and from −5.05 to −2.55 for Se.", "The lowest vibration at Γ, at 12i cm⁻¹, is too near zero to tell whether the crystal would distort."]}, "run_times": {"this_property": ["r²SCAN+rVV10 finite-difference Γ-point phonons with their ground state, 2 runs (8 atoms): 2.9 min (200 k-points) and 9.0 min (756 k-points) on 16 vCPUs (Intel Xeon).", "r²SCAN DFPT permittivity and Born charges with their ground state (8 atoms, 200 k-points, further k-points of its own for the field's response): 1.9 min on 16 vCPUs (Intel Xeon).", "Together these used 3.7 vCPU-hours."]}}